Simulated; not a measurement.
{"formula": "CaHfRuO6", "space_group": "P-31c", "property": "electric field gradients and quadrupole couplings", "method": {"name": "r²SCAN", "program": "dft", "known_error": "In our tests on 74 crystals, none a known magnet or with a U, 83 quadrupole couplings lay typically 10% from the measured ones, but small ones can be far off, and in four salts with nearly degenerate d orbitals Fe's Mössbauer splittings were mostly 1.6 to 3 times too large."}, "notes": ["The gradients are for atoms at rest. Vzz is the tensor's principal value of largest size. A coupling is the size of eQVzz/h, for the isotope's tabulated quadrupole moment Q (Stone, IAEA, INDC(NDS)-0833, 2021).", "Spin–orbit coupling is left out, which can move the gradients at and beside Hf. In our tests it moved some heavy elements' by next to nothing, and Bi's in Bi₂Se₃ by over half.", "The gradients are those of the magnetic state, whose order, uneven filling of the orbitals or slight distortion can give a site a gradient or an asymmetry that the structure's symmetry forbids. Where it makes a site's atoms differ, the largest is given. An NQR line leaves out the hyperfine field of that order, which would split it.", "The remaining notes are on the crystal's structure and ground state.", "Without a U, r²SCAN can turn an insulating oxide or halide with moments into a metal.", "The magnetic orders were compared without spin–orbit coupling, which is strong on Ru, and can change which is lowest.", "r²SCAN can give a metal moments that are too large, or that the real one lacks, and can choose the wrong order."], "caution": "Some of these results are doubtful; see the notes after them.", "structure": {"cell": {"a": 5.278, "c": 9.804}, "sites": [["Ca", "2b", 0, 0, 0], ["Hf", "2c", "1/3", "2/3", 0.25], ["Ru", "2d", "2/3", "1/3", 0.25], ["O", "12i", 0.0222, 0.3759, 0.6407]], "relaxed_in": "r²SCAN", "starting_structure": "a calculated one from the Alexandria database"}, "values": {"sites": {"Ca": {"Vzz_1e21_V_per_m2": -0.31, "asymmetry": 0.0, "isotope": "43Ca", "quadrupole_coupling_size_MHz": 0.31, "highest_NQR_line_MHz": 0.066}, "Hf": {"Vzz_1e21_V_per_m2": 12.4, "asymmetry": 0.0, "isotope": "177Hf", "quadrupole_coupling_size_MHz": 1014, "highest_NQR_line_MHz": 217}, "Ru": {"Vzz_1e21_V_per_m2": 3.28, "asymmetry": 0.0, "isotope": "101Ru", "quadrupole_coupling_size_MHz": 36.5, "highest_NQR_line_MHz": 11.0}, "O": {"Vzz_1e21_V_per_m2": 4.72, "asymmetry": 0.55, "Vzz_axis": "towards a neighbouring Ru", "isotope": "17O", "quadrupole_coupling_size_MHz": 2.92, "highest_NQR_line_MHz": 0.833}}}, "ground_state": {"method": "r²SCAN", "program": "dft", "energy_above_hull_meV_per_atom": 115, "magnetic_order": "ferromagnetic"}, "notes_on_the_results": {"notes": ["By Löwdin's projections, O's p orbital along the axis of Vzz holds 1.56 electrons, and the two across it 1.66 each on average. These counts move charge from anions to cations, so they compare only between sites with like neighbours, and to about 0.03 electron. In our tests an imbalance of under 0.2 electron followed the gradient poorly.", "At Ca, Hf and Ru, a coarser mesh of k-points may change the gradient by up to a quarter, or by 0.04 × 10²¹ V/m² where it is small.", "The remaining notes are on the crystal's structure and ground state.", "The Ru ions lie on a symmetry axis and, by a rough count from the net moment, may have their d level partly filled. Uniform strains that split it led to no clearly lower state, but no run started from a Jahn–Teller distortion that alternates from ion to ion. So r²SCAN could have missed a gap that needs such a distortion, or an order of the orbitals or charges."]}, "run_times": {"this_property": ["r²SCAN single point with electric field gradients, 2 runs (18 atoms, spin-polarised): 22 s (500 k-points) and 64 s (1,008 k-points) on 16 vCPUs (AMD EPYC).", "r²SCAN single point (18 atoms, 600 k-points, spin-polarised): 44 s on 16 vCPUs (AMD EPYC).", "Together these used 35 vCPU-minutes."]}}